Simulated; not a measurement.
{"formula": "PdAuZn6", "space_group": "C2/m", "property": "Mössbauer parameters", "of": {"nucleus": "197Au"}, "method": {"name": "r²SCAN", "program": "dft", "known_error": "Those of linear gold(I) were 11 to 38% too small, and those of square-planar gold(III) up to 1.9 mm/s off, most of all where the measured one is near zero."}, "notes": ["Spin–orbit coupling is left out, which can move the gradients at and beside Au. In our tests it moved some heavy elements' by next to nothing, and Bi's in Bi₂Se₃ by over half.", "Where the asymmetry is near 1, the signs and Vzz's axis say little.", "The line was fitted to shifts from −1.47 to +2.45 mm/s, so one outside that range may be further off."], "values": {"sites": {"Au": {"isomer_shift_mm_per_s": null, "quadrupole_splitting_mm_per_s": -1.01, "Vzz_1e21_V_per_m2": -8.38, "asymmetry": 0.93, "Vzz_axis": "at 28° to its shortest bond (to Zn)"}}}, "structure": {"cell": {"a": 11.939, "b": 4.468, "c": 4.785, "beta": 113.38}, "sites": [["Pd", "2a", 0, 0, 0], ["Au", "2d", 0, 0.5, 0.5], ["Zn", "4i", 0.1283, 0, 0.5836], ["Zn", "4i", 0.2453, 0, 0.1755], ["Zn", "4i", 0.3739, 0, 0.8402]], "relaxed_in": "r²SCAN", "starting_structure": "a calculated one from the Alexandria database"}, "ground_state": {"method": "r²SCAN", "program": "dft", "energy_above_hull_meV_per_atom": 61, "magnetic_order": "none"}, "notes_on_the_results": {"notes": ["The parameters are for atoms at rest. Velocities are for the γ ray of 77.3 keV. The splitting has the sign of eQVzz, for the ground level's tabulated quadrupole moment Q of +547 mb (Stone, IAEA, INDC(NDS)-0833, 2021).", "At Au the isomer shift comes out as +2.46 mm/s.", "At Au, a coarser mesh of k-points changes the quadrupole splitting by 0.05 mm/s.", "By Löwdin's projections in the DFT code, Au's d orbitals hold 9.78 electrons, and dxy + dx²−y² − (dxz + dyz)/2 − dz² is +0.02, with z along the axis of Vzz. These counts move charge from anions to cations, so they compare only between sites with like neighbours, and to about 0.03 electron. A positive imbalance makes Vzz more positive, but uneven p orbitals, which aren't counted, often outweigh it.", "The isomer shift is against a source in Pt, from the density at the nucleus by a straight line that is fitted to the measured shifts of 12 sites. It misses those by nearly a fifth of their range, so the shift isn't given as a value."]}, "run_times": {"this_property": ["r²SCAN single point with electric field gradients (8 atoms, 3,672 k-points): 35 s on 16 vCPUs (Intel Xeon).", "r²SCAN single point with electric field gradients on a coarser k-mesh as a check (8 atoms, 1,620 k-points): 88 s on 4 vCPUs (Intel Xeon).", "r²SCAN single point (8 atoms, 864 k-points): 12 s on 16 vCPUs (AMD EPYC).", "Together these used 18 vCPU-minutes."]}}